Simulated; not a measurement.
{"formula": "Na3SbS4", "space_group": "P-42_1c", "property": "relaxed structure and ground state", "method": {"name": "optB88-vdW", "program": "VASP 6.6.1", "in_general": "The crystal is relaxed with density functional theory in VASP, a plane-wave PAW code, using optB88-vdW, a nonlocal van der Waals functional, with spin. DFT starts from a learned potential's guess (PET-MAD or PET-OMat) where that lies near the starting structure, and from the starting structure too where the guess goes far. A few collinear magnetic orders are tried wherever a moment survives, and the relaxation keeps the starting symmetry unless such an order lowers it. All this is at 0 K, for perfectly ordered crystals, without zero-point energy, spin–orbit coupling or a Hubbard U. VASP gives the energies, forces and stresses, and our own optimiser moves the atoms and the cell, with the stress corrected for the finite cutoff."}, "values": {"volume_Å3_per_atom": 23.16, "density_g_per_cm3": 2.86, "formation_energy_eV_per_atom": -0.87, "band_gap_eV": 1.74, "least_direct_gap_eV": 1.74, "magnetic_order": "none"}, "structure": {"cell": {"a": 7.128, "c": 7.293}, "sites": [["Na", "2a", 0, 0, 0], ["Na", "4d", 0, 0.5, 0.0681], ["Sb", "2b", 0, 0, 0.5], ["S", "8e", 0.1745, 0.2115, 0.3152]], "relaxed_in": "optB88-vdW", "starting_structure": "a measured one from the Crystallography Open Database", "before_relaxation": {"space_group": "P-42_1c", "cell": {"a": 7.165, "c": 7.29}, "sites": [["Na", "2a", 0, 0, 0], ["Na", "4d", 0, 0.5, 0.0601], ["Sb", "2b", 0, 0, 0.5], ["S", "8e", 0.1724, 0.2056, 0.3171]]}}, "measured": ["Measured at an unlisted temperature: a = 7.165 Å and c = 7.290 Å (Gamo et al., ACS Applied Energy Materials, 2021; COD 4518779). The relaxed volume is 1.0% smaller. In the measured cell, the relaxed fractional coordinates put every atom within 0.06 Å of its measured place."], "notes_on_the_results": {"notes": ["Relaxed Na₃SbS₄: space group P-42_1c, 16 atoms in the primitive cell, 23.16 Å³ per atom, 2.86 g/cm³", "Neighbours: Na1 has 8 S (4 at 3.02 and 4 at 3.38 Å) [NaS₈ triangular dodecahedron]. Na2 has 6 S (2 at 2.89, 2 at 3.00 and 2 at 3.03 Å). Sb has 4 S at 2.37 Å [SbS₄ tetrahedron]. S has 1 Sb at 2.37 Å and 5 Na at 2.89 to 3.38 Å. The shortest Na–Na distance is 3.60 Å and Na–Sb 3.60 Å.", "Formation energy: −0.870 eV per atom, from bcc Na (space group Im-3m), rhombohedral Sb (space group R-3m) and orthorhombic S₈ (space group Fddd).", "Magnetism: no moments survive from a start with parallel spins.", "Band gap (optB88-vdW): 1.74 eV, direct, at Γ."]}, "run_times": {"this_calculation": ["VASP, optB88-vdW single point, 2 runs (16 atoms): 36 s (54 k-points) and 47 s (3×3×3 k-mesh, spin-polarised, light settings) on 32 vCPUs (AMD EPYC).", "The learned potential PET-OMat, finite-difference Hessian to precondition DFT's relaxation (16 atoms): 13 s on 4 vCPUs (AMD EPYC).", "VASP, optB88-vdW relaxation (16 atoms, 3×3×3 k-mesh, 3 steps): 67 s on 32 vCPUs (AMD EPYC).", "VASP, optB88-vdW single point with band energies (16 atoms, 36 k-points, bands at 27 k-points): 77 s on 32 vCPUs (AMD EPYC).", "Together these used 2.0 vCPU-hours."]}}